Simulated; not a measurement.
{"formula": "HoCuS2", "space_group": "Pnma", "property": "point defect", "of": {"defect": "Mg on Cu's site"}, "method": {"name": "r²SCAN supercell at one k-point, searched from several starting structures in PBEsol, corrected for its size, and set against HSE06's band edges", "program": "VASP 6.6.1, with our DFT code for the band edges and the permittivity, and pydefect 0.10.1 for the correction"}, "notes": ["Charges from +1 to −3 were calculated, in a supercell of 64 atoms whose images lie 10.0 Å apart. There, at one mean-value k-point, away from Γ, VASP relaxed 22 defect structures with PBEsol, and then, with r²SCAN, the best at each charge that the defect held. A relaxation stops, often at its first step in the second functional, once it is predicted to gain under 4 meV more in the first or 8 meV in the second, and that gain is counted. One that runs out of steps may have up to 50 meV left. The size correction (after Kumagai and Oba) uses a static permittivity of 13.4 to 16.3 by axis.", "Aligned by the mean electrostatic potential, HSE06's valence-band top lies 0.63 eV below r²SCAN's, and its conduction-band bottom 0.09 eV above r²SCAN's, whose gap is 1.90 eV with the supercell's settings. The 4f electrons of Ho are held in the core, so any band edge, level or trapping that they would bring is left out. Unless it is said below, a deep level stays put while those edges move, so its depth changes by that edge's shift.", "The remaining notes are on the crystal's structure and ground state.", "Ho is calculated as trivalent, with its 4f electrons held in the core, so their moment and levels are left out. Its PAW file is pslibrary's, regenerated with an added f projector that was set by agreement with VASP.", "r²SCAN puts Cu's and Ag's filled d levels too high, so such a compound's gap is typically 0.6 to 1.1 eV too narrow, and can close."], "caution": "Some of these results are doubtful; see the notes after them.", "structure": {"cell": {"a": 13.345, "b": 3.925, "c": 6.225}, "sites": [["Ho", "4c", 0.1342, 0.25, 0.0009], ["Cu", "4c", 0.4562, 0.25, 0.1225], ["S", "4c", 0.2965, 0.25, 0.258], ["S", "4c", 0.4606, 0.25, 0.7452]], "relaxed_in": "r²SCAN", "starting_structure": "a measured one from the Crystallography Open Database"}, "values": {"host_band_gap_eV": 2.63, "stable_charges": [1, 0], "transition_levels": [{"charges": "+1/0", "above_valence_band_eV": 2.58, "below_conduction_band_eV": 0.05, "kind": "shallow donor"}], "formation_energy_with_fermi_level_at_valence_band_top_eV": {"+1": -0.23, "0": 2.36}, "formation_energy_with_fermi_level_in_mid_gap_eV": 1.09, "growth_for_these_energies": {"favours_the_defect": "most", "chemical_potentials_from_elements_at_0_K_eV": {"Mg": -2.53, "Cu": 0.0}, "in_equilibrium_with": ["elemental Cu", "solid Ho₂S₃ (structure by analogy)", "solid MgS from the Materials Project"]}}, "ground_state": {"method": "r²SCAN", "program": "our DFT code", "energy_above_hull_meV_per_atom": 0, "magnetic_order_without_4f_moments": "none"}, "notes_on_the_results": {"notes": ["The level (+1/0) is shallow: no deeper state of its electron was found by a search that began in PBEsol, and a hydrogen-like model with a calculated band mass of 0.73 free-electron masses binds it by roughly 0.047 eV.", "At a charge of +1, it has 4 S at 2.35 to 2.47 Å and 2 Cu at 2.90 Å, where Cu had 4 S at 2.29 to 2.40 Å and 2 Cu at 2.75 Å.", "At a charge of −1 the extra electrons spread widely from each of the search's usual starting structures that settled in PBEsol, whose conduction band lies too low. A DX centre isn't ruled out.", "With the Fermi level at the valence-band top, the formation energy is 5.50 eV at a charge of −1, 8.62 eV at −2 and 11.91 eV at −3. By these runs those charges are never stable, and in a larger cell the defect may not keep them.", "With the Fermi level less than 0.23 eV above the valence-band top its energy is below zero, so it would form until it had pushed the Fermi level back.", "Only the nearest neighbours are listed, so longer bonds may be left out. HSE06 often makes so wide a gap too narrow, by a few tenths of an eV or, in the widest, by over 2 eV, so levels may lie further from one edge or both than is given, and one just inside the true gap may be missed. The edges' error also passes into the formation energies of charged states, and of those with a shallow or localised carrier."], "on_the_method": {"known_error": "Twenty donors' levels were 0.15 eV from measured ones on average, but the seven deeper than 0.1 eV were 0.4 off and the worst 1.4; formation energies were 0.5 eV off for Schottky and Frenkel pairs, nearly all in halides, and a like calculation of neutral oxygen vacancies was 0.8 eV off."}}, "run_times": {"this_property": ["Our DFT code, r²SCAN single point (16 atoms, 30 k-points): 13 s on 4 vCPUs (AMD EPYC).", "Our DFT code, HSE06 single point with band energies (16 atoms, 30 k-points, bands at 4 k-points): 3.0 min on 16 vCPUs (AMD EPYC).", "Our DFT code, r²SCAN single point with band energies (16 atoms, 64 k-points, bands at 4 k-points): 20 s on 4 vCPUs (AMD EPYC).", "Our DFT code, r²SCAN DFPT Γ-point phonons, permittivity and Born charges with their ground state (16 atoms, 48 k-points, 384-point k-mesh for the field's response in a reduced basis): 8.2 min on 16 vCPUs (AMD EPYC).", "pydefect, finite-size charge corrections, 34 runs: 2 to 3 s each on 4 vCPUs, summing to 71 s.", "Its runs, timed or not, include those on the perfect crystal, and any on an element, but not those behind its hull of competing phases."]}}